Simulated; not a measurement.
{"formula": "CsHg2S2Cl", "space_group": "Pmmn", "property": "relaxed structure and formation energy", "method": {"name": "r²SCAN+rVV10", "program": "dft", "known_error": "On layered crystals in our tests, it missed measured formation enthalpies by 0.08 eV per atom and volumes by 1.9% on average. Its competing phases and elements may have used any of our builds. Put on one zero, their energies agreed within 0.13 meV per atom in nine of ten, but about one magnetic run in fifty ended in another state."}, "notes": ["The values with spin–orbit coupling rest on a further run, with no atom moved. All the others leave it out.", "The hull is built from a list of measured and predicted phases of these elements, in the same method. Most of those were relaxed by a learned potential and then loosely by DFT, which in a few left the potential's cell as it was.", "A label such as S1 counts that element's sites, in the structure's order.", "Our list of phases has no other structure of this formula, so none was compared.", "The gap in r²SCAN+rVV10 is typically 20 to 30% too narrow, by our tests."], "values": {"formation_energy_eV_per_atom": -0.833, "energy_above_hull_meV_per_atom": 108, "cohesive_energy_eV_per_atom": 2.45, "band_gap_eV": 3.04, "gap_is_direct": false, "least_direct_gap_eV": 3.07, "density_g_per_cm3": 5.69, "volume_Å3_per_atom": 30.81, "magnetic_order": "none", "formation_energy_with_spin_orbit_eV_per_atom": -0.84, "band_gap_with_spin_orbit_eV": 3.04, "least_direct_gap_with_spin_orbit_eV": 3.07, "dimensions_of_bonding": 2, "is_polar": false, "nearest_neighbours_Å": {"Hg–S": 2.35, "Cs–S": 3.38, "Cs–Cl": 3.41}, "neighbours": {"Cs": "4 S (2 at 3.38 and 2 at 3.89 Å) and 4 Cl (2 at 3.41 and 2 at 3.87 Å) [CsS₄Cl₄ cube]", "Hg": "2 S at 2.35 Å (180° apart) [2 more S at 3.42 Å]", "S1": "2 Hg at 2.35 Å (89° apart)", "S2": "2 Hg at 2.35 Å (90° apart) and 4 Cs (2 at 3.38 and 2 at 3.89 Å)", "Cl": "4 Cs (2 at 3.41 and 2 at 3.87 Å, the nearest two 106° apart)"}, "shortest_distances_of_other_pairs_Å": {"Hg–Hg": 3.3}, "lowest_mixture_of_other_formulas": [{"formula": "HgS", "space_group": "P3_221", "share_of_atoms": 0.667, "formation_energy_eV_per_atom": -0.242, "structure_is_from": "the Materials Project"}, {"formula": "CsCl", "space_group": "Pm-3m", "share_of_atoms": 0.333, "formation_energy_eV_per_atom": -2.341, "structure_is_from": "the Materials Project"}], "energy_above_that_mixture_meV_per_atom": 108}, "structure": {"origin_choice": 2, "cell": {"a": 5.453, "b": 6.61, "c": 10.257}, "sites": [["Cs", "2a", 0.25, 0.25, 0.0019], ["Hg", "4e", 0.25, 0.0007, 0.6408], ["S", "2a", 0.25, 0.25, 0.4781], ["S", "2b", 0.25, 0.75, 0.8027], ["Cl", "2b", 0.25, 0.75, 0.1974]], "relaxed_in": "r²SCAN+rVV10", "before_relaxation": {"source": "a calculated one from the Alexandria database", "space_group": "P2_1/m", "cell": {"a": 7.093, "b": 6.855, "c": 10.413, "beta": 98.33}, "sites": [["Cs", "2e", 0.1829, 0.25, 0.1318], ["Hg", "4f", 0.2303, 0.0033, 0.6471], ["S", "2e", 0.2036, 0.25, 0.4857], ["S", "2e", 0.7018, 0.25, 0.1976], ["Cl", "2e", 0.9874, 0.25, 0.8151]]}}, "notes_on_the_results": {"notes": ["DFT reaches this structure both by itself and after a learned potential has taken the relaxation's first steps. No distortion of lower symmetry was looked for, except any that an order of spins or orbitals brings, so the crystal may be unstable against one.", "The crystal's relaxation began in space group P2_1/m with 12 atoms in the primitive cell, and ended within 0.03 Å of the higher symmetry of space group Pmmn.", "The strongest bonds, judged by their lengths, form layers, and the shortest contact between those is Hg–S at 3.42 Å.", "The formation energy is relative to bcc Cs, solid Hg, orthorhombic S₈ and Cl₂ molecules.", "No moments survive from a start with parallel spins.", "The band gap is indirect, from a point near k = (0.26, 0, 0.5) to Γ. The least direct gap lies at Γ. Here k is in the reciprocal axes of the conventional cell."]}, "run_times": {"relaxation_and_ground_state": ["The learned potential PET-MAD, first guess at the structure, which DFT may not use (12 atoms): 12 s on 4 vCPUs (Intel Xeon).", "r²SCAN+rVV10 single point, 3 runs (12 atoms): from 14 s (18 k-points) to 20 s (24 k-points, spin-polarised) on 4 vCPUs (Intel Xeon), summing to 54 s.", "r²SCAN+rVV10 relaxation, 3 runs (12 atoms): from 9 s (108 k-points, 2 steps) to 23 s (24 k-points, 14 steps) on 16 vCPUs (Intel Xeon), summing to 44 s.", "r²SCAN+rVV10 relaxation, 2 runs (12 atoms): 11 s (18 k-points, 2 steps) and 37 s (12 k-points, 13 steps) on 4 vCPUs (Intel Xeon).", "r²SCAN+rVV10 single point with band energies, 3 runs (12 atoms, 30 k-points): from 11 s (bands at 70 k-points) to 12 s (bands at 25 k-points) on 16 vCPUs (Intel Xeon), summing to 34 s.", "r²SCAN+rVV10+SOC single point with band energies (12 atoms, 18 k-points, bands at 13 k-points): 14 s on 16 vCPUs (Intel Xeon).", "Together these used 32 vCPU-minutes."]}}